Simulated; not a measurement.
{"material": "amorphous Si₅₁Ge₂₅Sr₂₄ oxide", "family": "silicate glasses and oxynitrides", "design": {"base": "Si", "second": "Sr", "second_percent": 24, "third": "Ge", "third_percent": 25, "fourth": null, "fourth_percent": 0, "nitrogen": 0}, "nominal_atomic_percent": {"Ge": 9.06, "O": 63.77, "Si": 18.48, "Sr": 8.7}, "method": "One cell of this glass, which learned potentials quenched from the melt and DFT then relaxed. One cell's values scatter about the glass's. Springs kept the hot anions from pairing. So fast a quench leaves more disorder than a real glass has, and the composition may really crystallise or unmix. VASP then calculated the cells in r²SCAN+rVV10 at one k-point, without spin. A cell counts as relaxed if no force is over 0.15 eV/Å. A learned potential proposes how the ions follow a strain or a field, and directions in which it slides are pinned. That can leave one cell's modulus a fifth too high. The moduli are Voigt's averages, an upper bound. Neighbours are counted within 1.32 times the cation's usual distance to its three nearest anions, and their means are over the cations. The mean bond length averages each kind of bond's median. The formation energy is from the elements' crystals and molecules, whose runs had their own cutoff and k-meshes, with no correction. The electrons' responses are plain r²SCAN's. The spectrum is of independent electrons on a finer mesh, with the empty bands raised by HSE06's shift. Tauc's line is fitted where α is 30,000 to 200,000 per cm, and no gap is given where it ends well below the cells' lowest transitions. The index is at 633 nm, from ε∞ in a finite field, with that spectrum's dispersion.", "check_against_measurements": {"summary": "Against measurements on dense films and bulk glasses of oxides and oxynitrides, this method's mean error, and its root-mean-square error in a change, were: density 1% low and 5% (45 cases); Young's modulus 18% low and 21% (29 cases); index 1% high and 3% (34 cases); dielectric constant κ 3% low and 37% (76 cases); Tauc gap 13% low and 23% (31 cases, and 1 with no value). Over amorphous materials of all sorts, they were 1% high and 2% for 50 bond lengths, and 1% high and 13% for 53 coordination numbers. No formation energy or thermal conductivity was compared.", "properties": {"density": {"bar": "met", "least_change_taken_as_resolved": "12%"}, "Young's modulus": {"bar": "missed, with an error in a change of 21% (23% among films), against a bar of 11% and 64% for predicting no change", "least_change_taken_as_resolved": "26%"}, "refractive index": {"bar": "missed, with an error in a change of 4.1% among films, against a bar of 3.5% and 19% for predicting no change", "least_change_taken_as_resolved": "7%"}, "dielectric constant κ": {"bar": "missed, with an error in a change of 37% (45% among films), against a bar of 15% and 90% for predicting no change", "least_change_taken_as_resolved": "45%"}, "Tauc gap": {"bar": "missed, with an error in a change of 23%, against a bar of 9% and 39% for predicting no change", "least_change_taken_as_resolved": "26%"}, "mean bond length": {"bar": "missed, with an error in a change of 2.7% among films, against a bar of 2% and 22% for predicting no change", "least_change_taken_as_resolved": "4%"}, "mean coordination number": {"bar": "missed, with an error in a change of 13% (15% among films), against a bar of 10% and 69% for predicting no change", "least_change_taken_as_resolved": "17%"}}}, "atoms_in_the_cell": {"Ge": 9, "O": 65, "Si": 19, "Sr": 9}, "density_g_per_cm3": 3.329, "youngs_modulus_gpa": 69.898, "mean_coordination": 4.892, "mean_bond_length_angstrom": 2.022, "formation_energy_ev_per_atom": -2.756, "static_dielectric_constant": 6.504, "refractive_index": 1.599, "tauc_gap_ev": 5.465, "bulk_modulus_gpa": 41.876, "shear_modulus_gpa": 28.604, "electronic_dielectric_constant": 2.518, "hse06_gap_between_levels_at_gamma_ev": 5.036, "failures": [], "structure_from_the_learned_potential": {"cubic_cell_side_angstrom": 11.486, "positions_angstrom": {"Ge": [[2.092, 10.997, 3.505], [2.505, 7.49, 8.801], [10.147, 4.378, 0.015], [2.545, 6.908, 5.472], [8.361, 1.813, 3.009], [6.169, 0.47, 5.631], [8.977, 10.372, 9.999], [10.992, 8.379, 8.343], [7.493, 2.308, 7.672]], "O": [[1.767, 10.501, 5.147], [9.944, 6.127, 5.966], [5.52, 10.315, 9.439], [6.652, 2.187, 3.529], [2.93, 5.484, 4.647], [6.1, 4.487, 4.884], [0.031, 0.364, 6.57], [6.447, 0.973, 8.471], [1.803, 7.525, 2.711], [4.639, 7.84, 2.501], [0.231, 5.021, 0.024], [7.845, 3.816, 6.7], [5.923, 11.082, 4.207], [7.14, 9.472, 2.32], [9.276, 0.565, 10.424], [9.824, 10.025, 2.172], [9.001, 7.763, 1.443], [8.635, 8.214, 5.062], [2.582, 5.979, 9.749], [5.178, 5.232, 9.989], [0.556, 11.34, 2.679], [7.355, 6.44, 6.383], [4.194, 3.201, 3.621], [11.379, 1.087, 9.126], [3.236, 0.803, 3.357], [7.968, 0.979, 1.61], [5.168, 2.021, 5.699], [2.012, 1.877, 10.835], [10.783, 10.113, 4.599], [9.287, 7.973, 7.723], [7.651, 1.233, 6.162], [2.065, 11.382, 8.405], [10.159, 3.162, 10.215], [5.368, 8.734, 0.058], [9.726, 0.829, 3.741], [2.307, 2.761, 1.877], [1.407, 2.353, 7.451], [6.688, 3.336, 8.954], [9.059, 3.257, 3.853], [0.116, 9.265, 6.94], [4.428, 1.809, 0.435], [9.171, 1.999, 8.125], [8.233, 9.757, 11.423], [0.764, 7.067, 5.503], [5.442, 4.934, 7.313], [3.438, 8.244, 4.714], [3.439, 10.423, 10.945], [3.113, 4.171, 11.455], [0.592, 4.613, 6.67], [3.977, 8.241, 9.357], [1.186, 8.524, 9.277], [6.605, 6.644, 1.113], [5.969, 10.553, 6.79], [1.664, 2.692, 4.43], [10.478, 9.541, 9.656], [3.926, 3.345, 8.677], [3.054, 9.848, 2.63], [8.482, 5.539, 2.586], [2.912, 6.903, 7.201], [0.031, 6.668, 8.089], [4.018, 6.502, 0.472], [9.783, 3.494, 1.492], [10.972, 5.115, 3.326], [7.992, 10.265, 8.581], [8.791, 5.539, 11.424]], "Si": [[4.487, 9.413, 10.338], [5.216, 7.454, 1.02], [10.524, 11.008, 3.249], [6.747, 4.932, 6.333], [5.31, 4.153, 8.76], [8.464, 9.343, 1.491], [9.932, 1.723, 9.503], [11.466, 6.055, 6.57], [2.794, 2.375, 3.384], [5.598, 3.011, 4.418], [3.779, 5.463, 10.745], [8.19, 6.36, 1.207], [9.639, 4.403, 2.851], [3.028, 2.546, 0.396], [6.523, 10.855, 8.295], [8.796, 7.268, 6.336], [0.297, 10.406, 5.869], [3.142, 8.278, 3.083], [0.975, 0.898, 7.864]], "Sr": [[1.146, 10.831, 10.605], [10.588, 7.571, 3.662], [1.21, 3.869, 9.439], [10.964, 2.735, 5.585], [3.013, 3.745, 6.327], [1.666, 5.195, 2.202], [6.326, 8.737, 4.483], [4.033, 1.025, 9.496], [5.663, 0.147, 1.827]]}}, "structure_relaxed_by_dft": {"cubic_cell_side_angstrom": 11.458, "positions_angstrom": {"Ge": [[2.098, 10.973, 3.493], [2.497, 7.477, 8.785], [10.136, 4.359, 0.018], [2.539, 6.89, 5.461], [8.337, 1.798, 3.027], [6.144, 0.492, 5.596], [8.931, 10.35, 9.968], [10.973, 8.36, 8.347], [7.492, 2.321, 7.626]], "O": [[1.788, 10.487, 5.143], [9.913, 6.102, 5.966], [5.514, 10.303, 9.414], [6.623, 2.228, 3.486], [2.935, 5.468, 4.628], [6.063, 4.518, 4.85], [0.031, 0.352, 6.562], [6.456, 0.985, 8.438], [1.781, 7.526, 2.715], [4.633, 7.807, 2.511], [0.244, 5.019, 0.027], [7.823, 3.831, 6.649], [5.914, 11.07, 4.17], [7.105, 9.411, 2.325], [9.166, 0.59, 10.371], [9.794, 9.993, 2.17], [8.984, 7.739, 1.42], [8.634, 8.215, 5.054], [2.577, 5.959, 9.724], [5.174, 5.222, 9.973], [0.559, 11.305, 2.658], [7.328, 6.455, 6.364], [4.156, 3.218, 3.595], [11.33, 1.025, 9.118], [3.251, 0.803, 3.341], [7.964, 0.941, 1.631], [5.15, 2.051, 5.671], [1.99, 1.872, 10.794], [10.783, 10.068, 4.585], [9.274, 7.951, 7.725], [7.642, 1.243, 6.114], [2.065, 11.325, 8.397], [10.159, 3.146, 10.186], [5.367, 8.718, 0.067], [9.711, 0.82, 3.759], [2.265, 2.743, 1.871], [1.401, 2.332, 7.472], [6.694, 3.347, 8.916], [9.045, 3.246, 3.867], [0.144, 9.229, 6.937], [4.404, 1.795, 0.437], [9.185, 2.034, 8.066], [8.186, 9.752, 11.403], [0.758, 7.048, 5.493], [5.423, 4.941, 7.29], [3.432, 8.235, 4.711], [3.451, 10.422, 10.938], [3.108, 4.157, 11.44], [0.603, 4.592, 6.66], [3.971, 8.23, 9.342], [1.18, 8.504, 9.286], [6.586, 6.606, 1.105], [5.926, 10.552, 6.761], [1.647, 2.637, 4.444], [10.445, 9.528, 9.654], [3.924, 3.339, 8.658], [3.062, 9.827, 2.609], [8.473, 5.518, 2.58], [2.923, 6.892, 7.189], [0.044, 6.643, 8.086], [3.997, 6.497, 0.475], [9.783, 3.47, 1.499], [10.964, 5.103, 3.327], [7.972, 10.225, 8.525], [8.772, 5.51, 11.388]], "Si": [[4.488, 9.401, 10.323], [5.208, 7.435, 1.028], [10.502, 10.975, 3.245], [6.72, 4.949, 6.298], [5.307, 4.154, 8.736], [8.433, 9.313, 1.491], [9.901, 1.714, 9.468], [11.438, 6.034, 6.563], [2.771, 2.363, 3.373], [5.568, 3.041, 4.379], [3.769, 5.448, 10.725], [8.173, 6.333, 1.198], [9.63, 4.383, 2.858], [3.001, 2.533, 0.395], [6.507, 10.838, 8.26], [8.782, 7.264, 6.329], [0.313, 10.368, 5.861], [3.138, 8.261, 3.079], [0.966, 0.87, 7.867]], "Sr": [[1.155, 10.782, 10.616], [10.57, 7.556, 3.643], [1.2, 3.877, 9.406], [10.909, 2.713, 5.616], [2.993, 3.714, 6.308], [1.672, 5.192, 2.189], [6.307, 8.718, 4.504], [4.022, 1.028, 9.459], [5.647, 0.113, 1.79]]}}, "run_times": ["melt and quench on the learned potential PET-MAD-S 1.6 (with VASP's single points, to correct its pressure), 6 runs (97 to 102 atoms): 9,012 to 10,513 s each on 4 vCPUs (AMD EPYC).", "r²SCAN+rVV10 relaxation in VASP, 6 runs (97 to 102 atoms): 497 to 3,884 s each on 16 vCPUs (AMD EPYC, Intel Xeon).", "r²SCAN response to a field in VASP, 4 runs (97 to 102 atoms): 1,805 to 3,450 s each on 16 vCPUs (AMD EPYC).", "r²SCAN+rVV10 force constants in VASP, 4 runs (97 to 102 atoms): 1,348 to 2,225 s each on 16 vCPUs (AMD EPYC, Intel Xeon).", "r²SCAN+rVV10 elastic constants in VASP, 6 runs (97 to 102 atoms): 1,607 to 2,776 s each on 16 vCPUs (AMD EPYC, Intel Xeon).", "HSE06 levels in VASP, 4 runs (97 to 102 atoms): 218 to 269 s each on 16 vCPUs (AMD EPYC, Intel Xeon).", "r²SCAN optical spectrum in VASP, 4 runs (97 to 102 atoms): 637 to 1,315 s each on 16 vCPUs (AMD EPYC)."]}